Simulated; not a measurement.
{"formula": "SrAuSn4", "space_group": "Cmcm", "property": "Mössbauer parameters", "of": {"nucleus": "197Au"}, "method": {"name": "r²SCAN", "program": "dft", "known_error": "Those of linear gold(I) were 11 to 38% too small, and those of square-planar gold(III) up to 1.9 mm/s off, most of all where the measured one is near zero."}, "notes": ["Spin–orbit coupling is left out, which can move the gradients at and beside Au and Sn. In our tests it moved some heavy elements' by next to nothing, and Bi's in Bi₂Se₃ by over half.", "The line was fitted to shifts from −1.47 to +2.45 mm/s, so one outside that range may be further off.", "The remaining notes are on the crystal's structure and ground state.", "r²SCAN puts grey tin, the reference for Sn, about 0.1 eV per atom too far below white tin, the metal (against the real difference in Mehl et al., arXiv:2010.07168). So a metal's formation energy can be about 0.1 eV too high for each Sn atom, as our fit to measured intermetallics also finds, with a wide scatter. That changes its energy above the hull only where elemental Sn is a competing phase."], "caution": "The crystal's structure or ground state is in some doubt; see the notes after the results.", "values": {"sites": {"Au": {"isomer_shift_mm_per_s": null, "quadrupole_splitting_mm_per_s": 0.43, "Vzz_1e21_V_per_m2": 3.83, "asymmetry": 0.56, "Vzz_axis": "along c"}}}, "structure": {"cell": {"a": 4.456, "b": 22.189, "c": 6.723}, "sites": [["Sr", "4c", 0, 0.4005, 0.25], ["Au", "4c", 0, 0.6904, 0.25], ["Sn", "4a", 0, 0, 0], ["Sn", "4c", 0, 0.5653, 0.25], ["Sn", "8f", 0, 0.1974, -0.0082]], "relaxed_in": "r²SCAN", "starting_structure": "a calculated one from the Alexandria database"}, "ground_state": {"method": "r²SCAN", "program": "dft", "energy_above_hull_meV_per_atom": 103, "magnetic_order": "none"}, "notes_on_the_results": {"notes": ["The parameters are for atoms at rest. Velocities are for the γ ray of 77.3 keV. The splitting has the sign of eQVzz, for the ground level's tabulated quadrupole moment Q of +547 mb (Stone, IAEA, INDC(NDS)-0833, 2021).", "At Au the isomer shift comes out as +2.63 mm/s.", "At Au, a coarser mesh of k-points changes the quadrupole splitting by 0.03 mm/s.", "By Löwdin's projections in the DFT code, Au's d orbitals hold 9.58 electrons, and dxy + dx²−y² − (dxz + dyz)/2 − dz² is −0.01, with z along the axis of Vzz. These counts move charge from anions to cations, so they compare only between sites with like neighbours, and to about 0.03 electron. A positive imbalance makes Vzz more positive, but uneven p orbitals, which aren't counted, often outweigh it.", "The isomer shift is against a source in Pt, from the density at the nucleus by a straight line that is fitted to the measured shifts of 12 sites. It misses those by nearly a fifth of their range, so the shift isn't given as a value.", "The remaining notes are on the crystal's structure and ground state.", "The crystal's relaxation moved far from the starting structure."]}, "run_times": {"this_property": ["r²SCAN single point with electric field gradients (12 atoms, 560 k-points): 49 s on 4 vCPUs (Intel Xeon).", "r²SCAN single point with electric field gradients on a coarser k-mesh as a check (12 atoms, 288 k-points): 62 s on 4 vCPUs (Intel Xeon).", "r²SCAN single point (12 atoms, 288 k-points): 15 s on 16 vCPUs (AMD EPYC).", "Together these used 11 vCPU-minutes."]}}